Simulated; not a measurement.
{"formula": "PtGeSe", "space_group": "P2_13", "property": "Bader charges", "method": {"name": "r²SCAN, with Bader's analysis of the density", "program": "our DFT code", "known_error": "In our tests on over 100 crystals, our DFT code's and VASP's mean charges of an element differed by 0.01 e in the median, and by about 0.3 e at most, in perchlorates, where our DFT code's match a calculation with all the electrons."}, "notes": ["A Bader charge is not an oxidation state: in a salt it's usually smaller, and in an alloy it also counts how the atoms share the space.", "Our own script averages the atoms' charges, and gives any maximum of the density on a bond between two like atoms of a non-metal or metalloid to those atoms.", "The values leave out spin–orbit coupling."], "caution": "The crystal's structure or ground state is in some doubt; see the notes after the results.", "values": {"mean_charges_e": {"Pt": -0.43, "Ge": 0.77, "Se": -0.34}, "mean_basin_volumes_Å3": {"Pt": 20.3, "Ge": 14.9, "Se": 20.5}}, "structure": {"cell": {"a": 6.061}, "sites": [["Pt", "4a", 0.0082, 0.0082, 0.0082], ["Ge", "4a", 0.6169, 0.6169, 0.6169], ["Se", "4a", 0.3818, 0.3818, 0.3818]], "relaxed_in": "r²SCAN", "starting_structure": "a guess, made by putting other elements into another crystal's structure, and relaxing or resizing it with learned potentials"}, "ground_state": {"method": "r²SCAN", "program": "our DFT code", "energy_above_hull_meV_per_atom": 22, "magnetic_order": "none"}, "notes_on_the_results": {"notes": ["The remaining notes are on the crystal's structure and ground state.", "The crystal lies 22 meV per atom above another structure of this formula, a measured one (COD 2106920) in space group Pca2_1.", "At its size, the gap in r²SCAN is typically 20 to 40% too narrow, by our tests, and can be under half the real one."]}, "run_times": {"this_property": ["Our DFT code, r²SCAN single point with Bader charges (12 atoms, 250 k-points): 22 s on 4 vCPUs (AMD EPYC)."]}}